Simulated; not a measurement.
{"series": "OH replaced by F, on amorphous HfO₂ with 6.7 OH per nm²", "what_changes": "the coverage", "about": "These values are gathered from the members' own records, and the series may have further members that aren't given here. A pair of members is compared in the methods that have both. The methods disagree on it if two put it in opposite orders, each by more than any stated margin, and it's otherwise too close to tell if one is within that margin. Signs are counted likewise. A percentage is null where the mean size is within the margin. Agreement between methods doesn't show that they're right.", "quantities": [{"quantity": "the mean energy of OH(surface) + HF(g) → F(surface) + H₂O(g), in eV", "methods_and_checks": ["r²SCAN+rVV10, on the lowest structures that a search on learned potentials and DFT's relaxations found. A mean or a change counts from the starting surface. RPBE, rev-vdW-DF2 and HSE06 are single points on the r²SCAN+rVV10 structures and lattice, and of those only rev-vdW-DF2 has dispersion. The cell keeps the untreated lattice, so a modified layer can be strained. Energies have no zero-point, thermal or spin–orbit terms, and none is a barrier. These values haven't been checked against measurements."], "members": [{"member": "0.8 per nm²", "note": "The added atoms lie on the surface, and break none of its back bonds.", "r²SCAN+rVV10": -0.75, "RPBE": -0.79, "rev-vdW-DF2": -0.72, "HSE06": -0.77}, {"member": "1.7 per nm²", "note": "The added atoms lie on the surface, and break none of its back bonds.", "r²SCAN+rVV10": -0.62, "RPBE": -0.69, "rev-vdW-DF2": -0.59, "HSE06": -0.65}, {"member": "3.3 per nm²", "note": "Back bonds broken in the cell, besides those of the atoms that were exchanged: 3. Added atoms that lie beneath a neighbour: 0. New bonds among the surface's own atoms: 2 Hf–O.", "r²SCAN+rVV10": -0.55, "RPBE": -0.62, "rev-vdW-DF2": -0.5, "HSE06": -0.58}, {"member": "5.0 per nm²", "note": "Back bonds broken in the cell, besides those of the atoms that were exchanged: 2. Added atoms that lie beneath a neighbour: 0. New bonds among the surface's own atoms: 2 Hf–O.", "r²SCAN+rVV10": -0.46, "RPBE": -0.55, "rev-vdW-DF2": -0.43, "HSE06": -0.49}, {"member": "6.7 per nm²", "note": "Back bonds broken in the cell, besides those of the atoms that were exchanged: 2. Added atoms that lie beneath a neighbour: 0. New bonds among the surface's own atoms: 2 Hf–O.", "r²SCAN+rVV10": -0.39, "RPBE": -0.47, "rev-vdW-DF2": -0.35, "HSE06": -0.41}], "agreement": {"margin": 0.03, "all methods": {"on_each_member's_sign": {"agree": 5, "disagree": 0}, "on_each_pair's_order": {"agree": 10, "disagree": 0}}, "RPBE against r²SCAN+rVV10": {"on_each_member's_sign": {"agree": 5, "disagree": 0}, "on_each_pair's_order": {"agree": 10, "disagree": 0}, "mean_difference": -0.07, "mean_absolute_difference_as_percent_of_the_mean_size": 12.6, "mean_absolute_difference_in_changes_between_members_as_percent_of_their_mean_size": 12.5}, "rev-vdW-DF2 against r²SCAN+rVV10": {"on_each_member's_sign": {"agree": 5, "disagree": 0}, "on_each_pair's_order": {"agree": 10, "disagree": 0}, "mean_difference": 0.036, "mean_absolute_difference_as_percent_of_the_mean_size": 6.5, "mean_absolute_difference_in_changes_between_members_as_percent_of_their_mean_size": 5.7}, "HSE06 against r²SCAN+rVV10": {"on_each_member's_sign": {"agree": 5, "disagree": 0}, "on_each_pair's_order": {"agree": 10, "disagree": 0}, "mean_difference": -0.026, "mean_absolute_difference_as_percent_of_the_mean_size": 4.7, "mean_absolute_difference_in_changes_between_members_as_percent_of_their_mean_size": 3.4}}}, {"quantity": "the rise of the vacuum level over the slab's inside, in eV", "methods_and_checks": [{"for": ["0.8 per nm²", "1.7 per nm²"], "about": "r²SCAN+rVV10, on the lowest structures that a search on learned potentials and DFT's relaxations found. A mean or a change counts from the starting surface. RPBE, rev-vdW-DF2 and HSE06 are single points on the r²SCAN+rVV10 structures and lattice, and of those only rev-vdW-DF2 has dispersion. The cell keeps the untreated lattice, so a modified layer can be strained. Energies have no zero-point, thermal or spin–orbit terms, and none is a barrier. These values haven't been checked against measurements."}, {"for": ["3.3 per nm²", "5.0 per nm²", "6.7 per nm²"], "about": "r²SCAN+rVV10, on the lowest structures that a search on learned potentials and DFT's relaxations found. A mean or a change counts from the starting surface. RPBE, rev-vdW-DF2 and HSE06 are single points on the r²SCAN+rVV10 structures and lattice, and of those only rev-vdW-DF2 has dispersion. The cell keeps the untreated lattice, so a modified layer can be strained. Energies have no zero-point, thermal or spin–orbit terms, and none is a barrier. These values haven't been checked against measurements. A rebuilt layer's shift of levels depends on the structure that its search ended in, which all the methods share. In 76 such layers a second search moved it by a mean 22% (0.24 eV) in r²SCAN+rVV10, and by up to 2 eV, with a change of sign. It moved 78 plain overlayers' shifts by a mean 4%, and seven of those by 0.05 to 0.5 eV."}], "members": [{"member": "0.8 per nm²", "r²SCAN+rVV10": 0.29, "RPBE": 0.28, "rev-vdW-DF2": 0.29, "HSE06": 0.3}, {"member": "1.7 per nm²", "r²SCAN+rVV10": 0.46, "RPBE": 0.44, "rev-vdW-DF2": 0.45, "HSE06": 0.48}, {"member": "3.3 per nm²", "r²SCAN+rVV10": 1.16, "RPBE": 1.11, "rev-vdW-DF2": 1.12, "HSE06": 1.21}, {"member": "5.0 per nm²", "r²SCAN+rVV10": 1.4, "RPBE": 1.34, "rev-vdW-DF2": 1.36, "HSE06": 1.46}, {"member": "6.7 per nm²", "r²SCAN+rVV10": 2.0, "RPBE": 1.91, "rev-vdW-DF2": 1.95, "HSE06": 2.06}], "agreement": {"margin": 0.03, "all methods": {"on_each_member's_sign": {"agree": 5, "disagree": 0}, "on_each_pair's_order": {"agree": 10, "disagree": 0}}, "RPBE against r²SCAN+rVV10": {"on_each_member's_sign": {"agree": 5, "disagree": 0}, "on_each_pair's_order": {"agree": 10, "disagree": 0}, "mean_difference": -0.046, "mean_absolute_difference_as_percent_of_the_mean_size": 4.3, "mean_absolute_difference_in_changes_between_members_as_percent_of_their_mean_size": 4.6}, "rev-vdW-DF2 against r²SCAN+rVV10": {"on_each_member's_sign": {"agree": 5, "disagree": 0}, "on_each_pair's_order": {"agree": 10, "disagree": 0}, "mean_difference": -0.028, "mean_absolute_difference_as_percent_of_the_mean_size": 2.6, "mean_absolute_difference_in_changes_between_members_as_percent_of_their_mean_size": 3.0}, "HSE06 against r²SCAN+rVV10": {"on_each_member's_sign": {"agree": 5, "disagree": 0}, "on_each_pair's_order": {"agree": 10, "disagree": 0}, "mean_difference": 0.04, "mean_absolute_difference_as_percent_of_the_mean_size": 3.8, "mean_absolute_difference_in_changes_between_members_as_percent_of_their_mean_size": 3.2}}}, {"quantity": "the mean energy of OH(surface) + HF(g) → F(surface) + H₂O(g), with the RPA, in eV", "methods_and_checks": ["r²SCAN+rVV10, as for the other mean energy. The RPA is exact exchange and the random-phase approximation's correlation on PBEsol's orbitals, in the DFT code, as single points without spin on the r²SCAN+rVV10 structures, and rSE adds renormalised single excitations. The slabs have one shifted k-point, or 2×2 where that needed a large correction, and 10 Å or more of vacuum, and the response a cutoff of 200 eV, with the DFT code's own corrections for the mesh and that cutoff. A 2×2 mesh moved three such energies by at most 2%, and six with large corrections by 1 to 22% (about 0.02 eV at most). 400 eV moved three on Si(100) by about 1%. These values haven't been checked against measurements."], "members": [{"member": "0.8 per nm²", "note": "rSE may overbind on a metal with an empty d shell: against 13 measured adsorptions on TiO₂ it did so by a mean 29% (0.23 eV), where the plain RPA erred by 8%.", "r²SCAN+rVV10": -0.75, "RPA": -0.72, "RPA+rSE": -0.78}, {"member": "1.7 per nm²", "note": "rSE may overbind on a metal with an empty d shell: against 13 measured adsorptions on TiO₂ it did so by a mean 29% (0.23 eV), where the plain RPA erred by 8%.", "r²SCAN+rVV10": -0.62, "RPA": -0.6, "RPA+rSE": -0.65}, {"member": "3.3 per nm²", "note": "rSE may overbind on a metal with an empty d shell: against 13 measured adsorptions on TiO₂ it did so by a mean 29% (0.23 eV), where the plain RPA erred by 8%.", "r²SCAN+rVV10": -0.55, "RPA": -0.5, "RPA+rSE": -0.53}, {"member": "5.0 per nm²", "note": "rSE may overbind on a metal with an empty d shell: against 13 measured adsorptions on TiO₂ it did so by a mean 29% (0.23 eV), where the plain RPA erred by 8%.", "r²SCAN+rVV10": -0.46, "RPA": -0.42, "RPA+rSE": -0.46}, {"member": "6.7 per nm²", "note": "rSE may overbind on a metal with an empty d shell: against 13 measured adsorptions on TiO₂ it did so by a mean 29% (0.23 eV), where the plain RPA erred by 8%.", "r²SCAN+rVV10": -0.39, "RPA": -0.34, "RPA+rSE": -0.39}], "agreement": {"margin": 0.03, "all methods": {"on_each_member's_sign": {"agree": 5, "disagree": 0}, "on_each_pair's_order": {"agree": 10, "disagree": 0}}, "RPA against r²SCAN+rVV10": {"on_each_member's_sign": {"agree": 5, "disagree": 0}, "on_each_pair's_order": {"agree": 10, "disagree": 0}, "mean_difference": 0.038, "mean_absolute_difference_as_percent_of_the_mean_size": 6.9, "mean_absolute_difference_in_changes_between_members_as_percent_of_their_mean_size": 9.1}, "RPA+rSE against r²SCAN+rVV10": {"on_each_member's_sign": {"agree": 5, "disagree": 0}, "on_each_pair's_order": {"agree": 10, "disagree": 0}, "mean_difference": -0.008, "mean_absolute_difference_as_percent_of_the_mean_size": 2.9, "mean_absolute_difference_in_changes_between_members_as_percent_of_their_mean_size": 14.8}}}, {"quantity": "the energy to take off HfF₄(g), in eV", "methods_and_checks": ["r²SCAN+rVV10. Each value is one local removal from the lowest structure that a search found, with ligands from within 5 Å. What stays behind was only relaxed, so a value is an upper bound, and can jump by several eV between members with the atom that was within reach and how well its hole heals. All the methods share those structures, so their agreement doesn't make such a jump a trend in etching. None has been checked against a measurement. RPBE, rev-vdW-DF2 and HSE06 are single points on the r²SCAN+rVV10 structures and lattice, and of those only rev-vdW-DF2 has dispersion. The cell keeps the untreated lattice, so a modified layer can be strained. Energies have no zero-point, thermal or spin–orbit terms, and none is a barrier."], "members": [{"member": "3.3 per nm²", "note": "Bonds cut: 3 Hf–F and 4 Hf–O. It had 2 of its 4 ligands, and took 2 from other atoms.", "r²SCAN+rVV10": 5.34, "RPBE": 2.78, "rev-vdW-DF2": 4.45, "HSE06": 4.41}, {"member": "5.0 per nm²", "note": "Bonds cut: 4 Hf–O and 4 Hf–F. It had 2 of its 4 ligands, and took 2 from other atoms.", "r²SCAN+rVV10": 5.3, "RPBE": 2.77, "rev-vdW-DF2": 4.41, "HSE06": 4.37}, {"member": "6.7 per nm²", "note": "Bonds cut: 3 Hf–O and 3 Hf–F. It had 3 of its 4 ligands, and took 1 from other atoms.", "r²SCAN+rVV10": 6.18, "RPBE": 3.96, "rev-vdW-DF2": 5.33, "HSE06": 5.35}], "agreement": {"margin": 0.03, "all methods": {"on_each_member's_sign": {"agree": 3, "disagree": 0}, "on_each_pair's_order": {"agree": 2, "disagree": 0, "too_close_to_tell": 1}}, "RPBE against r²SCAN+rVV10": {"on_each_member's_sign": {"agree": 3, "disagree": 0}, "on_each_pair's_order": {"agree": 2, "disagree": 0, "too_close_to_tell": 1}, "mean_difference": -2.44, "mean_absolute_difference_as_percent_of_the_mean_size": 43.5, "mean_absolute_difference_in_changes_between_members_as_percent_of_their_mean_size": 38.6}, "rev-vdW-DF2 against r²SCAN+rVV10": {"on_each_member's_sign": {"agree": 3, "disagree": 0}, "on_each_pair's_order": {"agree": 3, "disagree": 0}, "mean_difference": -0.877, "mean_absolute_difference_as_percent_of_the_mean_size": 15.6, "mean_absolute_difference_in_changes_between_members_as_percent_of_their_mean_size": 4.5}, "HSE06 against r²SCAN+rVV10": {"on_each_member's_sign": {"agree": 3, "disagree": 0}, "on_each_pair's_order": {"agree": 3, "disagree": 0}, "mean_difference": -0.897, "mean_absolute_difference_as_percent_of_the_mean_size": 16.0, "mean_absolute_difference_in_changes_between_members_as_percent_of_their_mean_size": 11.4}}}]}